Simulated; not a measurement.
{"formula": "SrCl2F2", "space_group": "C2/m", "property": "effective masses", "method": {"name": "r²SCAN without spin–orbit coupling or phonons, as the bare bands' conductivity masses, averaged over each edge's carriers at 300 K", "program": "The DFT code and BoltzTraP2 26.3.1", "known_error": "We have no test on bands as narrow as its holes', whose masses depend strongly on the functional, and whose real carriers often hop as small polarons, while in our tests the electrons' masses of 12 semiconductors were 8% off HSE06's."}, "notes": ["A carrier's mass is the harmonic mean over directions.", "The distance to the next band is the least at one k-point, among the states within 0.1 eV of the edge.", "Values are capped at 50 mₑ. A heavier mass is only rough, and the interpolation's noise can make it far too light.", "Coordinates of k are in the reciprocal axes of the conventional cell.", "The remaining notes are on the crystal's structure and ground state.", "The gap of a halide in r²SCAN is typically 25 to 35% too narrow, by our tests."], "structure": {"cell": {"a": 6.932, "b": 3.979, "c": 8.14, "beta": 99.75}, "sites": [["Sr", "2a", 0, 0, 0], ["Cl", "4i", 0.0942, 0, 0.6095], ["F", "4i", 0.3132, 0, 0.8948]], "relaxed_in": "r²SCAN", "starting_structure": "a calculated one from the Alexandria database"}, "values": {"electron_mass_mₑ": 2.5, "electron_masses_by_direction_mₑ": {"at 12° from [101]": 1.1, "along b": 4.9, "at 21° from [10−1]": 15}, "electron_density_of_states_mass_mₑ": 3.6, "effective_density_of_conduction_states_at_300_K_per_cm3": 1.7e+20, "conduction_bottom_at": "zone-boundary point k = (0, 0, 0.5)", "distance_to_the_next_conduction_band_eV": 3.26, "hole_mass_mₑ": 4.2, "hole_masses_by_direction_mₑ": {"along b": 1.5, "at 4° from the normal to the bc plane": 38, "at 4° from c": "over 50"}, "hole_density_of_states_mass_mₑ": 11, "effective_density_of_valence_states_at_300_K_per_cm3": 9e+20, "valence_top_at": "zone-boundary point k = (1, 0, 0)", "distance_to_the_next_valence_band_eV": 0.32}, "ground_state": {"method": "r²SCAN", "program": "dft", "energy_above_hull_meV_per_atom": 100, "magnetic_order": "none"}, "notes_on_the_results": {"notes": ["Holes, whose edge lies at the zone-boundary point k = (1, 0, 0): 1.48 mₑ along b, 38.2 at 4° from the normal to the bc plane and 230 at 4° from c, with a harmonic mean of 4.25. Their density-of-states mass, with all bands and valleys, is 10.9 mₑ. At the edge's own wavevector, the next band lies 0.46 eV lower. Among the states within 0.1 eV of the edge, that vertical distance falls to about 0.32 eV."]}, "run_times": {"this_property": ["r²SCAN single point with band energies, 6 runs (5 atoms, 100 k-points): from 7 s (bands at 1 k-point) to 25 s (bands at 320 k-points) on 4 vCPUs (Intel Xeon), summing to 98 s.", "BoltzTraP2, band interpolation and Boltzmann transport (5 atoms, 3 bands, 604 irreducible k-points): 13 s on 4 vCPUs (Intel Xeon).", "Together these used 7.4 vCPU-minutes."]}}